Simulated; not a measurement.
{"formula": "SrBiSbO6", "space_group": "P-31c", "property": "Raman spectrum", "method": {"name": "harmonic modes at Γ, from force constants, Born charges and Raman tensors by perturbation theory in r²SCAN, with Placzek's formula for a powder's areas at 532 nm and 300 K, off resonance", "program": "The DFT code, with our own scripts for the modes, their symmetries and their areas", "known_error": "In our tests on 40 insulators, half of 110 measured Raman lines were met within 1.4%, and nine in ten within 7%; the line of largest area was the one that is measured strongest in 8 of 10 crystals (whose spectra we took from memory), and no efficiency was set against a measured one."}, "notes": ["Strongest means of largest area. Widths aren't calculated, and a narrow line may stand taller.", "Only a few kinds of bond are examined in naming a mode's motion, so it may also stretch others.", "The vibrations are calculated without spin–orbit coupling, which can shift them with such heavy atoms.", "The remaining notes are on the crystal's structure and ground state.", "The gap in r²SCAN is typically 20 to 30% too narrow, by our tests."], "caution": "Some of these results are doubtful; see the notes after them.", "values": {"lines_allowed_by_symmetry": 11, "strongest_line_cm-1": 586, "strongest_line_percent_of_area": 73, "strongest_line_efficiency_1e-9_per_cm_per_sr": 670, "total_efficiency_1e-9_per_cm_per_sr": 920, "lines": [{"frequency_cm-1": 56, "symmetry": "Eg", "area_percent_of_strongest": "<1", "kinetic_energy_and_motion": "Bi 51%, Sb 28%, O 21%"}, {"frequency_cm-1": 193, "symmetry": "Eg", "area_percent_of_strongest": 6, "kinetic_energy_and_motion": "O 92%"}, {"frequency_cm-1": 258, "symmetry": "Eg", "area_percent_of_strongest": 1, "kinetic_energy_and_motion": "Bi 39%, O 37%, Sb 24%"}, {"frequency_cm-1": 287, "symmetry": "A1g", "area_percent_of_strongest": 1, "kinetic_energy_and_motion": "O 100%"}, {"frequency_cm-1": 291, "symmetry": "Eg", "area_percent_of_strongest": 8, "kinetic_energy_and_motion": "O 65%, Sb 34%"}, {"frequency_cm-1": 465, "symmetry": "Eg", "area_percent_of_strongest": 1, "kinetic_energy_and_motion": "O 99%; stretches Bi–O"}, {"frequency_cm-1": 491, "symmetry": "Eg", "area_percent_of_strongest": 1, "kinetic_energy_and_motion": "O 90%; stretches Bi–O and Sb–O"}, {"frequency_cm-1": 519, "symmetry": "Eg", "area_percent_of_strongest": "<1", "kinetic_energy_and_motion": "O 100%; stretches Sb–O"}, {"frequency_cm-1": 586, "symmetry": "A1g", "area_percent_of_strongest": 100, "kinetic_energy_and_motion": "O 100%; stretches Bi–O"}, {"frequency_cm-1": 619, "symmetry": "Eg", "area_percent_of_strongest": 4, "kinetic_energy_and_motion": "O 96%; stretches Sb–O"}, {"frequency_cm-1": 642, "symmetry": "A1g", "area_percent_of_strongest": 14, "kinetic_energy_and_motion": "O 100%; stretches Sb–O"}], "optical_modes_by_where_symmetry_allows_them": {"Raman": "3A1g + 8Eg", "infrared": "5A2u + 9Eu", "neither Raman nor infrared": "4A1u + 5A2g"}, "mean_electronic_permittivity": 3.67}, "structure": {"cell": {"a": 5.435, "c": 10.744}, "sites": [["Sr", "2b", 0, 0, 0], ["Bi", "2c", "1/3", "2/3", 0.25], ["Sb", "2d", "2/3", "1/3", 0.25], ["O", "12i", 0.0151, 0.3814, 0.6445]], "relaxed_in": "r²SCAN", "starting_structure": "a calculated one from the Alexandria database"}, "ground_state": {"method": "r²SCAN", "program": "dft", "energy_above_hull_meV_per_atom": 14, "magnetic_order": "none"}, "notes_on_the_results": {"notes": ["In the vibration at 586 cm⁻¹, with the largest move of an atom taken as 0.1 Å, the first-order changes of length include +0.02 Å for Sb–O (2.00 Å long), −0.10 Å for Bi–O (2.11 Å long) and +0.06 Å for Sr–O (2.56 Å long).", "With a least direct gap of only 2.43 eV in r²SCAN, the Raman strengths are rough, and in our test a gap of 1.2 eV gave ZnO the wrong strongest line. They grow fast as a gap narrows, so any error in the gap shows in them, and a laser of 2.33 eV that is near the real gap, or above it, gives other strengths, by resonance.", "A separate calculation of its harmonic spectrum, by frozen waves, found no imaginary mode at its own wavevectors."]}, "run_times": {"this_property": ["r²SCAN DFPT Γ-point phonons, permittivity and Born charges with their ground state (18 atoms, 75 k-points, further k-points of its own for the field's response): 39 s on 16 vCPUs (AMD EPYC).", "r²SCAN DFPT Raman tensors and χ⁽²⁾ with their ground state (18 atoms, 75 k-points, further k-points of its own for the field's response): 77 s on 16 vCPUs (Intel Xeon).", "Together these used 31 vCPU-minutes."]}}